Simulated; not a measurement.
{"title": "HI turning OH into H₂O, on hydroxylated hexagonal La₂O₃(0001), with 10.0 OH per nm²", "sort": "an anion's removal by an acid", "process": "chemical etching, by neutral molecules or atoms in a vacuum, with no ions, light or solvent", "equation": "*La + *OH + HI(g) → *La–I + H₂O(g)", "notation": "A star marks an atom that is bound to the rest of the solid, a dot a dangling bond, and (g) one molecule or atom in the gas.", "surface": "hydroxylated hexagonal La₂O₃(0001), with 10.0 OH per nm².", "molecules": ["HI, hydrogen iodide"], "series": [{"series": "A molecule parts over two of the surface's atoms (the proton's relay: none; the surface: hydroxylated hexagonal La₂O₃(0001), with 10.0 OH per nm²; the atoms to which its halves are drawn: La and OH)", "what_changes": "the etchant", "here": "HI"}, {"series": "A molecule parts over two of the surface's atoms (the etchant: HI; the proton's relay: none; the atoms to which its halves are drawn: a cation and OH)", "what_changes": "the surface and its site", "here": "hydroxylated hexagonal La₂O₃(0001), with 10.0 OH per nm²; La and OH"}], "method": {"slab": "The slab was cut from the bulk crystal, with 2 layers of five planes, of which the lowest is held. Water was split on it, at places that were sought with the learned potential PET-MAD and ranked in r²SCAN+rVV10. Its top layer is an oxyhydroxide, with one OH in twelve buried. Its back is bare and relaxed. For this record DFT relaxed all but the 45 held atoms of the slab's 108 (La₃₆H₁₂O₆₀), in a periodic cell of 11.79 by 11.79 Å at 120° (1.20 nm²) that is 27.5 Å high. The cell's sides and the held atoms' places were set beforehand, with our DFT code, another plane-wave PAW code.", "dft": "Plane-wave PAW DFT in VASP 6.6.1, with a cutoff of 500 eV, the Γ point alone, Gaussian smearing of 0.01 eV and a dipole correction. Each gas is one molecule in a box, at the same cutoff. The PAW datasets are VASP's H_GW, I, La_GW and O_GW_new, whose projectors are applied in real space on slabs. Structures were converged on r²SCAN+rVV10's own forces, to 0.03 eV/Å unless a doubt says otherwise, by our optimiser, in which a learned potential only chooses the next point. Each energy is then a single point from a fresh start, with its total moment held at a whole number. Where a closed shell on a slab had orbitals that polarise easily, or a narrow gap, a start with opposed moments was tried too, and a triplet if that won, if the gap was narrow or, in r²SCAN+rVV10, if one atom had filled and empty levels close together. A molecule with a small gap was tried at other total moments. Other methods began from r²SCAN+rVV10's moments, and on a slab kept an open shell's total. The lowest state is given, and that search can miss a lower one. The values in HSE06-D3(BJ), rev-vdW-DF2 and RPBE are such single points on r²SCAN+rVV10's structures, and not those methods' own minima or saddles. RPBE has no dispersion term, so can put a state that dispersion binds, as it does a large adsorbed molecule, far too high. Short launches in RPBE start each run, seed its spins, and print the charges of r²SCAN+rVV10's orbitals, which they then hold still. Their energies and forces, of which VASP can warn, aren't used. HSE06's exact exchange is on VASP's coarser grid (PRECFOCK = Fast), which by an estimate puts about 1% of such cases off by 0.02 to 0.05 eV, or over 10% of a small value.", "search": "Paths were searched with the potential PET-MAD (PET-MAD-S 1.6, learned from r²SCAN without spin), with D3(BJ) added. From 16 choices of reacting atoms it relaxed 155 poses with the bonds half made, tried to climb from 26 of them to saddles, and drove the bonds from 16 other starts, and found 17 paths, repeats included. 2 of the lowest paths were then tried in DFT. The record gives one that runs downhill from the gas if there is one, and otherwise the lowest, preferring those without side reactions. A lower path, or another reaction altogether, may exist. Any barrier between the gas and the path's start wasn't searched for in DFT. Beside those counts, a second search from 40 new starts, with another learned potential, offered DFT one further path. The lowest product was also sought by a second search, from new starts.", "zero_point_terms": "They are harmonic, from the vibrations of 6 atoms at and around the reacting bonds, with all the others held. DFT's are from central differences of 0.03 Å, which soften the turning of an X–H, so that a free H₂'s or HF's reads up to about 200i cm⁻¹. "}, "known_errors": ["This sort of step hasn't been checked against measurements. Where 17 saddles from the same search were set against experiments, mostly for small molecules on silicon and metals, r²SCAN+rVV10's energy from the gas was off by 0.38 eV on average (70% of their mean size), and too low in 16. These checks, and any counts of repeated searches, are from calculations in our DFT code, another code. The quickest 26 of 28 steps that were searched afresh in both codes had the same sort of outcome, though in one a search found only a part of the path. Their r²SCAN+rVV10 barriers and other energies differed by a mean 0.018 eV (under 2%), and by at most 0.05 eV but for two reaction energies (0.13 and 0.28 eV), whose searches probably found different products. The other 2 weren't compared.", "In a random 44 steps with a whole barrier, a harder search from another seed moved that by a mean 0.04 eV (3%), and lowered no highest saddle by over 0.05 eV, but in two it found only a barrier 0.3 or 0.5 eV (5 or 48%) higher. Of eight with a partial or stray path, it lowered one by 1.05 eV (75% of those barriers' mean). Of 11 with no barrier, it gave a saddle in one. ", "Energies are electronic ones, extrapolated to no smearing, with no zero-point, thermal or entropy terms and no spin–orbit coupling. They hold for this slab and coverage, and the slab's size wasn't varied for this case."], "doubts": ["The ending has many forms. This is the lowest that a search found in this cell, and an adsorbate may bring about a lower one.", "Some of these results are doubtful; see the notes after them."], "reacting_bonds": {"mechanism_searched": "The molecule's I goes to La. Its H goes to OH, which leaves as H₂O.", "site_and_mechanism": "over two bonded atoms", "bonds_to_form": ["La78–I109", "O93–H110"], "bonds_to_break": ["I109–H110"], "bonds_free_to_break_or_stay": ["O93–La74", "O93–La78"]}, "outcome": "No saddle was found. The atoms were dragged into the product's bonding, and fell out of it when they were let go. So as far as it was followed, the step needs only the rise to the products apart. The rest of the way to the gas wasn't calculated.", "values": [{"quantity": "rise with no saddle", "definition": "The energy of the products apart less that of the path's start. r²SCAN+rVV10 found no saddle on the way. The other methods didn't test for one. In r²SCAN+rVV10 its surface after the step lies 0.28 eV above the lowest product found, so a better way to the gas may need up to that much less.", "eV": {"r²SCAN+rVV10": 0.76, "HSE06-D3(BJ)": 0.69, "rev-vdW-DF2": 0.69, "RPBE": 0.36}, "agreement": "The slab's 3 methods with dispersion span 0.07 eV, or 9% of r²SCAN+rVV10's value.", "zero_point_term_to_add_eV": {"r²SCAN+rVV10": -0.09}}, {"quantity": "reaction energy", "definition": "The energy of the products apart less that of the reactants apart. It's negative where the step releases energy. The surface after was relaxed from this path's end, and may not be in its lowest form.", "eV": {"r²SCAN+rVV10": -1.3, "HSE06-D3(BJ)": -1.62, "rev-vdW-DF2": -1.2, "RPBE": -1.09}, "agreement": "The slab's 3 methods with dispersion agree on the sign, and span 0.42 eV, or 32% of r²SCAN+rVV10's value. RPBE, without dispersion, has the same sign as r²SCAN+rVV10.", "zero_point_term_to_add_eV": {"r²SCAN+rVV10": 0.09}}, {"quantity": "reaction energy to the lowest product found", "definition": "The same equation's energy, to the lowest product of a separate search over sites and conformers, which a learned potential proposed and DFT relaxed. No path to that product was calculated. This case's series take this value. Its route or site: over two bonded atoms. In it La74 is bonded to O64, O84, O93, O68, O100, O72, O86 and I109; La76 is bonded to O64, O85, O82, O102, O91 and I109; La80 is bonded to O85, O84, O101, O71, O92, O69, O89 and I109; I109 is bonded to La76, La74 and La80. r²SCAN+rVV10 chose that product, and in RPBE the record's other one is lower.", "eV": {"r²SCAN+rVV10": -1.58, "HSE06-D3(BJ)": -1.92, "rev-vdW-DF2": -1.42, "RPBE": -1.03}, "agreement": "The slab's 3 methods with dispersion agree on the sign, and span 0.50 eV, or 32% of r²SCAN+rVV10's value. RPBE, without dispersion, has the same sign as r²SCAN+rVV10."}], "states": {"about": "All of these are r²SCAN+rVV10's, unless a key names another method. An atom's number is its place in the cell, and a bonded neighbour is any atom within about 1.3 times the sum of the covalent radii, which at a saddle can be a mere contact. Energies count from the surface before the step, with any arriving gas far away. Stiff vibrations are the harmonic ones above 1300 cm⁻¹, of the atoms around the reacting bonds alone. A slab's gap and edges are those of the whole thin slab at its k-points, surface states and underside included, so they aren't the material's own. Where a molecule has no bound empty level, its LUMO is a state of its box. The dipole is the whole cell's, and is positive where its positive end is on top. Bader's charges are from VASP's smooth valence density, in basins that critic2 found, and in tests lay up to 0.23 e from those of our DFT code (about 6% of Si's, and 10% of H's). ", "in_order": [{"state": "the surface before the step", "is": "a minimum", "lengths_Å": {"O93–La74": 2.48, "O93–La78": 2.57}, "stiff_vibrations_per_cm": [3677], "bonded_neighbours_Å": {"La74": "8 O at 2.35 to 2.89", "La78": "8 O at 2.44 to 2.71", "O93": "H96 0.97, La74 2.48, La78 2.57"}, "bader_charges_e": {"La74": 2.15, "La78": 2.16, "O93": -1.37}, "gap_eV": {"r²SCAN+rVV10": 3.76, "HSE06-D3(BJ)": 4.35}, "band_edges_from_the_vacuum_eV": {"r²SCAN+rVV10": {"highest_filled": -4.61, "lowest_empty": -0.85}, "HSE06-D3(BJ)": {"highest_filled": -5.24, "lowest_empty": -0.89}}, "dipole_e_Å": 0.69}, {"state": "the arriving gas", "is": "a molecule of HI", "lengths_Å": {"I109–H110": 1.61}, "stiff_vibrations_per_cm": [2345], "bonded_neighbours_Å": {"I109": "H110 1.61", "H110": "I109 1.61"}, "bader_charges_e": {"I109": 0.04, "H110": -0.04}, "homo_lumo_gap_eV": {"r²SCAN+rVV10": 5.61, "HSE06-D3(BJ)": 6.2}}, {"state": "the path's start", "is": "a minimum", "energy_eV": -2.06, "lengths_Å": {"La78–I109": 4.05, "O93–H110": 0.98, "I109–H110": 2.52, "O93–La74": 2.58, "O93–La78": 2.84}, "stiff_vibrations_per_cm": [1606, 2841, 3392], "bonded_neighbours_Å": {"La74": "O64 2.30, O84 2.37, O68 2.51, O72 2.58, O93 2.58, O86 2.59, O100 2.68", "La78": "8 O at 2.43 to 2.84", "O93": "H110 0.98, H96 1.01, La74 2.58, La78 2.84", "I109": "none", "H110": "O93 0.98"}, "bader_charges_e": {"La74": 2.14, "La78": 2.16, "O93": -1.38, "I109": -0.74, "H110": 0.64, "sum over the atoms from the gas": -0.11}, "gap_eV": {"r²SCAN+rVV10": 4.15, "HSE06-D3(BJ)": 4.69}, "dipole_e_Å": -0.16, "other_bonds_since_the_reactants": "La75–O101 formed, and O65–La75 parted"}, {"state": "the path's end", "is": "no minimum, but the point to which the atoms were dragged", "energy_eV": -2.02, "lengths_Å": {"La78–I109": 3.85, "O93–H110": 0.97, "I109–H110": 2.69, "O93–La74": 2.57, "O93–La78": 2.87}, "other_bonds_since_the_reactants": "La75–O101 formed, and O65–La75 and La74–O88 parted"}, {"state": "the surface after the step", "is": "a minimum", "lengths_Å": {"La78–I109": 3.71}, "bonded_neighbours_Å": {"La74": "O64 2.27, O84 2.34, O68 2.64, O86 2.65, O100 2.66, O88 2.73, O72 2.81, I109 3.51", "La78": "O84 2.41, O90 2.46, O87 2.47, O66 2.48, O101 2.54, O69 2.58, O72 2.68, I109 3.71", "I109": "La74 3.51, La78 3.71"}, "bader_charges_e": {"La74": 2.11, "La78": 2.14, "I109": -0.74}, "gap_eV": {"r²SCAN+rVV10": 4.01, "HSE06-D3(BJ)": 4.71}, "band_edges_from_the_vacuum_eV": {"r²SCAN+rVV10": {"highest_filled": -5.29, "lowest_empty": -1.28}, "HSE06-D3(BJ)": {"highest_filled": -5.92, "lowest_empty": -1.21}}, "dipole_e_Å": 0.22, "other_bonds_since_the_reactants": "La74–I109 and La75–O101 formed"}, {"state": "the leaving gas", "is": "a molecule of H₂O", "lengths_Å": {"O93–H110": 0.96}, "stiff_vibrations_per_cm": [1634, 3782, 3885], "bonded_neighbours_Å": {"O93": "H96 0.96, H110 0.96", "H110": "O93 0.96"}, "bader_charges_e": {"O93": -1.23, "H110": 0.62}, "homo_lumo_gap_eV": {"r²SCAN+rVV10": 7.19, "HSE06-D3(BJ)": 7.95}}]}, "structures": {"about": "Positions in Å of the reacting groups and the atoms that hold them, with the vacuum along +z. The minima and saddles are r²SCAN+rVV10's. The slab is periodic in its plane, so two bonded atoms may be printed a cell apart.", "the path's start": "La74 2.13 8.06 15.72; La78 -0.05 10.98 15.77; O93 1.03 9.24 17.74; H96 0.38 8.47 17.80; I109 0.14 11.91 19.71; H110 0.91 9.83 18.51", "the surface after the step": "La74 7.93 -2.23 15.89; La78 5.85 0.82 15.69; I109 7.37 -0.42 18.84"}, "notes_on_the_results": {"doubts": ["The path's start is a minimum at -2.06 eV in r²SCAN+rVV10, in which I109–H110 parted already. No saddle was located for that, and the path covers only the way on from there.", "Another proposed path, which might be lower, came to nothing in DFT. It reacted in another way first."]}, "run_times": ["search for the step's paths with the learned potential PET-MAD and D3(BJ) (110 atoms): 1,872 s on 16 vCPUs (AMD EPYC).", "starts for a second search with the learned potential PET-MAD and D3(BJ) (110 atoms): 351 s on 8 vCPUs (AMD EPYC).", "searches for saddles and their ends with a learned potential, and not DFT (110 atoms): 36 s on one shared H100.", "single points on a second search's paths with the learned potential PET-MAD and D3(BJ) (110 atoms): 107 s on 4 vCPUs (Intel Xeon).", "r²SCAN+rVV10 relaxation in VASP, with the learned potential PET-MAD choosing the steps, 6 runs (107 to 108 atoms): 731 to 10,209 s each on 32 vCPUs (AMD EPYC, Intel Xeon).", "r²SCAN+rVV10 single point in VASP, after a rough start in RPBE, 7 runs (107 to 110 atoms): 486 to 1,318 s each on 32 vCPUs (AMD EPYC, Intel Xeon).", "r²SCAN+rVV10 relaxation of a molecule in VASP, with the learned potential PET-MAD choosing the steps, 2 runs (2 to 3 atoms): 52 to 98 s each on 8 vCPUs (AMD EPYC).", "r²SCAN+rVV10 single point of a molecule in VASP, after a rough start in RPBE, 2 runs (2 to 3 atoms): 75 to 125 s each on 8 vCPUs (AMD EPYC).", "r²SCAN+rVV10 search for saddles and their ends in VASP, with the learned potential PET-MAD choosing the steps (110 atoms): 86,696 s on 32 vCPUs (AMD EPYC).", "search for the lowest product with the learned potential PET-MAD and D3(BJ) (110 atoms): 198 s on 16 vCPUs (Intel Xeon).", "first guesses at the step's saddles with the learned potential PET-MAD and D3(BJ) (110 atoms): 243 s on 16 vCPUs (Intel Xeon).", "relaxations with a learned potential, and not DFT (107 atoms): 10 s on one shared H100.", "checks of the proposed structures with the learned potential PET-MAD and D3(BJ) (110 atoms): 49 s on 8 vCPUs (AMD EPYC).", "relaxations with the learned potential PET-MAD and D3(BJ) (107 atoms): 102 s on 8 vCPUs (AMD EPYC).", "rev-vdW-DF2 single point in VASP, after a rough start in RPBE, 4 runs (107 to 110 atoms): 719 to 1,259 s each on 16 vCPUs (AMD EPYC, Intel Xeon).", "RPBE single point in VASP, after a rough start in RPBE, 4 runs (107 to 110 atoms): 617 to 757 s each on 16 vCPUs (AMD EPYC, Intel Xeon).", "HSE06-D3(BJ) single point in VASP, after a rough start in RPBE, 4 runs (107 to 110 atoms): 2,240 to 6,560 s each on 32 vCPUs (AMD EPYC).", "rev-vdW-DF2 single point of a molecule in VASP, after a rough start in RPBE, 2 runs (2 to 3 atoms): 33 to 49 s each on 8 vCPUs (AMD EPYC, Intel Xeon).", "RPBE single point of a molecule in VASP, after a rough start in RPBE, 2 runs (2 to 3 atoms): 17 to 22 s each on 8 vCPUs (AMD EPYC, Intel Xeon).", "HSE06-D3(BJ) single point of a molecule in VASP, after a rough start in RPBE, 2 runs (2 to 3 atoms): 26 to 34 s each on 8 vCPUs (AMD EPYC, Intel Xeon).", "r²SCAN+rVV10 force constants by finite differences in VASP, 3 runs (107 to 110 atoms): 4,064 to 7,393 s each on 32 vCPUs (AMD EPYC, Intel Xeon).", "r²SCAN+rVV10 force constants by finite differences in VASP, 2 runs (2 to 3 atoms): 300 to 446 s each on 8 vCPUs (AMD EPYC, Intel Xeon)."]}